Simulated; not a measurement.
{"formula": "LiGeBO4", "space_group": "I-4", "property": "Seebeck coefficient against doping and temperature", "of": {"carriers": "holes"}, "method": {"name": "Boltzmann equation at a constant relaxation time, on HSE06's bands with spin–orbit coupling, as our own script fitted them to its levels and r²SCAN's", "program": "The DFT code and BoltzTraP2 26.3.1", "known_error": "In our only tests with gaps over 1 eV in r²SCAN, on three oxides and TiCoSb, whose gaps reach 2.2 eV, it fell short of all 14 measured coefficients, typically by a third."}, "notes": ["BoltzTraP2 interpolated the bands from 279 k-points that symmetry leaves distinct, and misses further points near the edges by about 1 meV.", "Each mass is that of one parabolic band with as many holes and the same conductivity or Seebeck coefficient.", "The values without an axis are for grains of all orientations side by side.", "While one sign of carrier conducts, the coefficient depends on how the relaxation time changes with energy, and not on its length. The second set of values has scattering in proportion to the density of states, which in doped crystals missed measurements by more, nearly always falling short, and sometimes had the wrong sign.", "Doping only moves the Fermi level in the static crystal's bands, which is crude at 10²¹ per cm³. Phonon drag and polarons are left out, and whether the crystal can be so doped or so heated isn't calculated.", "The remaining notes are on the crystal's structure and ground state.", "The gap in r²SCAN is typically 20 to 30% too narrow, by our tests."], "caution": "Some of these results are doubtful; see the notes after them.", "values": {"net_doping_per_cm3": [1e+18, 1e+19, 1e+20, 1e+21], "seebeck_coefficient_microvolt_per_K": {"300 K": [825, 627, 429, 234], "600 K": [887, 689, 491, 293], "900 K": [915, 716, 518, 319]}, "seebeck_coefficient_with_scattering_by_density_of_states_microvolt_per_K": {"300 K": [774, 576, 380, 194], "600 K": [866, 667, 469, 274], "900 K": [906, 708, 510, 312]}, "seebeck_coefficient_by_axis_microvolt_per_K": {"a": {"300 K": [826, 628, 430, 233], "600 K": [884, 685, 487, 289], "900 K": [910, 712, 513, 314]}, "c": {"300 K": [821, 623, 426, 236], "600 K": [904, 705, 507, 310], "900 K": [933, 735, 536, 338]}}, "conductivity_over_relaxation_time_1e18_per_ohm_m_s": {"300 K": [0.0061, 0.061, 0.61, 5.9], "600 K": [0.0049, 0.049, 0.49, 4.8], "900 K": [0.0041, 0.041, 0.4, 4.0]}, "conductivity_over_relaxation_time_by_axis_1e18_per_ohm_m_s": {"a": {"300 K": [0.0076, 0.076, 0.76, 7.4], "600 K": [0.006, 0.06, 0.6, 5.8], "900 K": [0.0049, 0.049, 0.49, 4.8]}, "c": {"300 K": [0.0031, 0.031, 0.31, 3.0], "600 K": [0.0027, 0.027, 0.27, 2.6], "900 K": [0.0024, 0.024, 0.24, 2.4]}}, "fermi_level_below_the_valence_band_top_eV": {"300 K": [-0.18, -0.12, -0.06, 0.0], "600 K": [-0.42, -0.31, -0.19, -0.06], "900 K": [-0.68, -0.5, -0.32, -0.14]}, "conductivity_mass_in_electron_masses": {"300 K": [4.6, 4.6, 4.6, 4.8], "600 K": [5.8, 5.8, 5.8, 5.9], "900 K": [7.0, 7.0, 7.0, 7.1]}, "seebeck_mass_in_electron_masses": {"300 K": [13, 13, 13, 13], "600 K": [11, 11, 11, 10], "900 K": [8.7, 8.7, 8.7, 8.5]}, "highest_power_factor_over_relaxation_time_1e10_W_per_m_K2_s": {"300 K": 32, "600 K": 41, "900 K": 41}, "doping_at_that_power_factor_per_cm3": {"300 K": 1e+21, "600 K": 1e+21, "900 K": 1e+21}, "seebeck_coefficient_at_that_power_factor_microvolt_per_K": {"300 K": 234, "600 K": 293, "900 K": 319}, "gap_of_these_bands_eV": 6.78}, "structure": {"cell": {"a": 4.496, "c": 6.909}, "sites": [["Li", "2a", 0, 0, 0], ["Ge", "2b", 0, 0, 0.5], ["B", "2c", 0, 0.5, 0.25], ["O", "8g", 0.1706, 0.287, 0.3679]], "relaxed_in": "r²SCAN", "starting_structure": "a measured one from the Crystallography Open Database"}, "ground_state": {"method": "r²SCAN", "program": "dft", "energy_above_hull_meV_per_atom": 0, "magnetic_order": "none"}, "notes_on_the_results": {"notes": ["The bands are r²SCAN's, corrected by a fit to HSE06's own levels at 62 k-points. Near the edges the fit misses a point that is left out of it by about 7 meV, on average.", "The bands have a gap of 6.78 eV, against a gap of 5.51 eV in r²SCAN with spin–orbit coupling.", "Within 0.3 eV of their top, the valence bands have maxima at a point near k = (0.65, 0.07, 0) (4 valleys), at the zone-boundary point k = (0, 0, 1) (one valley, 0.12 eV lower) and at Γ (one valley, 0.27 eV lower). Here k is in the reciprocal axes of the conventional cell. Valleys with a barrier of under 15 meV between them count as one.", "The highest power factor is sought among the dopings of 10¹⁷ to 10²¹ per cm³ that give the coefficient the carriers' own sign, and leave the Fermi level within 0.5 eV of the gap. At 300, 600 and 900 K it is still rising at one of those limits."]}, "run_times": {"this_property": ["r²SCAN+SOC single point with band energies, 3 runs (7 atoms, 5×5×5 k-mesh): from 6 s (bands at 54 k-points) to 15 s (bands at 87 k-points) on 16 vCPUs (Intel Xeon), summing to 31 s.", "r²SCAN+SOC single point with band energies, 2 runs (7 atoms, 5×5×5 k-mesh): 11 s (bands at 14 k-points) and 15 s (bands at 21 k-points) on 4 vCPUs (Intel Xeon).", "Gaussian-process model of a hybrid's correction to the bands, 3 runs: 1 to 3 s each on 4 vCPUs (AMD EPYC), summing to 6 s.", "HSE06+SOC single point with band energies, 2 runs (7 atoms, 75 k-points, light settings): 50 s (bands at 20 k-points) and 54 s (bands at 28 k-points) on 16 vCPUs (Intel Xeon).", "BoltzTraP2, band interpolation and Boltzmann transport (7 atoms, 12 bands, 279 irreducible k-points): 15 s on 4 vCPUs (AMD EPYC).", "BoltzTraP2, band interpolation and search for valleys (7 atoms, 12 bands, 279 irreducible k-points): 5 s on 4 vCPUs (AMD EPYC).", "Together these used 39 vCPU-minutes."]}}